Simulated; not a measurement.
{"formula": "AgGaAl4S8", "space_group": "P-42m", "property": "piezoelectric response", "method": {"name": "r²SCAN, from the Berry phases and stresses of strained cells, the Born charges and the vibrations at Γ, at 0 K", "program": "dft", "known_error": "In our tests of r²SCAN on three crystals like wurtzite, d₃₃ was 2 to 20% from the measured one, and a soft crystal's coefficients, or those whose electrons' and atoms' parts largely cancel, can be much further off."}, "notes": ["The coefficients are the independent ones of one domain, in Voigt's notation, with x along a and y in the plane of a and b. e is for a held strain, and d for a free crystal.", "The remaining notes are on the crystal's structure and ground state.", "r²SCAN puts Cu's and Ag's filled d levels too high, so such a compound's gap is typically 0.6 to 1.1 eV too narrow, and can close."], "caution": "Some of these results are doubtful; see the notes after them.", "values": {"largest_longitudinal_e_C_per_m2": 0.16, "largest_longitudinal_d_pC_per_N": 3.0, "largest_shear_d_pC_per_N": 6.2, "size_of_hydrostatic_d_pC_per_N": 0.0, "largest_longitudinal_g_mV_m_per_N": 45.4, "largest_thickness_coupling_k2_percent": 0.5, "largest_shear_thickness_coupling_k2_percent": 1.1, "largest_clamped_film_e31f_C_per_m2": 0.17, "largest_harvesting_figure_GPa": 0.5, "e_C_per_m2": {"e14": -0.12, "e36": -0.17}, "d_pC_per_N": {"d14": -6.2, "d36": -3.4}, "elastic_constants_GPa": {"C11": 73.6, "C12": 46.9, "C13": 28.4, "C33": 54.9, "C44": 19.3, "C66": 51.5}}, "structure": {"cell": {"a": 5.198, "c": 11.248}, "sites": [["Ag", "1a", 0, 0, 0], ["Ga", "1b", 0.5, 0.5, 0.5], ["Al", "4m", 0, 0.5, 0.2605], ["S", "4n", 0.2408, 0.2408, 0.387], ["S", "4n", 0.2596, 0.2596, 0.8502]], "relaxed_in": "r²SCAN", "starting_structure": "a calculated one, made by putting other elements into a structure from the Materials Project or the Crystallography Open Database and relaxing it with the learned potential PET-OMat"}, "ground_state": {"method": "r²SCAN", "program": "dft", "energy_above_hull_meV_per_atom": 16, "magnetic_order": "none"}, "notes_on_the_results": {"notes": ["The longitudinal e is largest in size along (x, y, z) = (0.58, 0.58, 0.58), at −0.16 C/m². Of that, +0.56 comes from the electrons with the atoms held, and −0.72 from the atoms' shifts.", "A plate's most nearly longitudinal thickness vibration has a coupling k² of up to 0.5%, with the plate's normal along (x, y, z) = (0.51, 0.51, 0.70). Along it, the static permittivity with the cell held is 7.4, and the stiffness against stretching is 76 GPa. A shear thickness vibration's k² is up to 1.1%, with the normal along the lattice's [110].", "In a film that its substrate holds in the plane, the transverse coefficient e₃₁,f, which is the charge on its faces for a stretch in the plane, is up to 0.17 C/m² in size, with the film's normal along c. The harvesting figure e₃₁,f²/ε is up to 0.5 GPa, with the normal along c, where the film's relative permittivity is 7.0.", "In size, the largest longitudinal d is 3.0 pC/N, along (x, y, z) = (0.58, 0.58, 0.58). The largest voltage coefficient g of a plate with electrodes on its faces, which is d over the free crystal's permittivity, both along its normal, is 45.4 mV m/N, along (x, y, z) = (0.57, 0.57, 0.59). The largest shear coefficient of any cut is 6.2 pC/N in size, with the field along a, and the shear in the plane normal to the field. The crystal isn't polar, so an equal pressure on all sides gives no polarisation.", "The electrons' and the atoms' parts largely cancel, so e and the figures that follow from it are rough."]}, "run_times": {"this_property": ["r²SCAN DFPT Γ-point phonons, permittivity and Born charges with their ground state (14 atoms, 64 k-points, 64-point k-mesh for the field's response in a reduced basis): 5.5 min on 16 vCPUs (AMD EPYC).", "r²SCAN single point with Berry-phase polarisation, 5 runs (14 atoms, 75 k-points): 37 to 68 s each on 4 vCPUs (Intel Xeon), summing to 4.7 min.", "Together these used 1.8 vCPU-hours."]}}